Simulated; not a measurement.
{"material": "amorphous Si₈₁Sc₁₉ oxide", "family": "silicate, aluminate and oxynitride glasses", "design": {"Al": 0, "Mg": 0, "Sr": 0, "La": 0, "Y": 0, "Sc": 19, "Ta": 0, "Ti": 0, "nitrogen": 0}, "nominal_atomic_percent": {"Si": 27.88, "Sc": 6.54, "O": 65.58}, "method": "A learned potential (a NEP fitted to r²SCAN) cooled 16 melts of about 398 atoms from 4048 K at 7 K/ps in LAMMPS. Anions were kept from pairing in the melts, and any percentage of N in the name is of the anions. The densities and neighbours are the potential's, at 300 K, over the 16 that stayed amorphous. The mean coordination counts the anions around a cation, which lie within 2.75 Å of Sc and 2.1 Å of Si. The neighbours are counted in the same way. The rest are means over small cells, which the potential quenched faster. r²SCAN in the DFT code relaxed the atoms without spin, in a cell whose volume the potential had set, and HSE06 was run on the result. A gap lies between a cell's highest filled and lowest empty levels at Γ, so tail and defect states count. The formation energy is from the elements' crystals and O₂ and N₂ molecules, with no correction. The quench is many orders of magnitude faster than any real melt's, and the glass has no hydrogen or pores, so a deposited film may be denser or lighter. This composition may crystallise or unmix when it is really melted.", "check_against_measurements": {"summary": "This method's density was compared with 56 measurements on bulk silicate, aluminate and oxynitride glasses, of which 23 were new after the potential's last refit. It was 4% low on average and 11% low at worst, in the only glass with Ta, and a change between two glasses was off by 3.7% (root mean square). Only one glass had Ti, and every one with nitrogen also had Mg, Sr, Sc, Y or La. The number density is the same quantity over the known mean mass, so it has the same errors. No deposited film was compared, and nor was any gap, formation energy or coordination number.", "properties": {"density": {"bar": "met", "least_change_taken_as_resolved": "8%"}, "number density": {"bar": "met", "least_change_taken_as_resolved": "8%"}}}, "density_g_per_cm3": {"mean": 2.391, "standard_error": 0.015}, "atoms_per_nm3": {"mean": 67.716, "standard_error": 0.413}, "mean_coordination": {"mean": 4.236, "standard_error": 0.007}, "formation_energy_ev_per_atom": {"mean": -3.013, "standard_error": 0.013}, "r2scan_gap_ev": {"mean": 4.44, "standard_error": 0.145}, "hse06_gap_ev": {"mean": 5.778, "standard_error": 0.119}, "each_glass_density_g_per_cm3": [2.462, 2.287, 2.451, 2.395, 2.325, 2.37, 2.335, 2.318, 2.446, 2.483, 2.442, 2.438, 2.389, 2.371, 2.383, 2.356], "neighbours": {"Sc": {"O": {"number": 5.24, "distance_angstrom": 2.139}}, "Si": {"O": {"number": 4.001, "distance_angstrom": 1.627}}}, "small_cells": {"asked": 6, "relaxed": 6, "with_hse06": 6, "whose_relaxation_ended_early": 0, "with_crystalline_order": 0}, "run_times": ["a learned potential's quench at 7 K/ps in LAMMPS, 4 melts to a run, 4 runs (398 to 401 atoms): 3,461 to 4,373 s each on 4 vCPUs (AMD EPYC).", "a learned potential's quench of 6 small cells in LAMMPS (81 atoms): 253 s on 4 vCPUs (AMD EPYC).", "r²SCAN relaxation, 6 runs (79 to 81 atoms): 46 to 126 s each on 16 vCPUs (Intel Xeon).", "r²SCAN single point, 6 runs (79 to 81 atoms): 7 to 15 s each on 16 vCPUs (Intel Xeon).", "HSE06 single point, 6 runs (79 to 81 atoms): 18 to 30 s each on 16 vCPUs (AMD EPYC, Intel Xeon)."]}